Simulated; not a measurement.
{"formula": "Pt2ZrIn", "space_group": "Fm-3m", "property": "electron–phonon coupling and superconductivity", "method": {"name": "An attempt at harmonic phonons and their coupling to the electrons by linear response in r²SCAN, without spin–orbit coupling", "program": "dft", "known_error": "In our tests, several metals that have been made had an imaginary phonon in PBEsol, and of the 48 that didn't, three had one in r²SCAN."}, "values": {"electron_phonon_coupling_lambda": null, "superconducting_temperature_K": null}, "structure": {"cell": {"a": 6.614}, "sites": [["Pt", "8c", 0.25, 0.25, 0.25], ["Zr", "4a", 0, 0, 0], ["In", "4b", 0.5, 0.5, 0.5]], "relaxed_in": "r²SCAN", "starting_structure": "a calculated one from the Materials Project"}, "ground_state": {"method": "r²SCAN", "program": "dft", "energy_above_hull_meV_per_atom": 58, "magnetic_order": "none"}, "notes_on_the_results": {"notes": ["No value is given. In r²SCAN it has an imaginary harmonic phonon, of 5.8i meV at q = (0.67, 0.67, 0) in the reciprocal axes of the cell that is given. The crystal may distort, or be held by its atoms' own motion, or the functional may be wrong. In that phonon, Pt has 70% of the atoms' mean square displacement, In 16% and Zr 14%. Of the mean square motion between Pt and its nearest neighbours (In and Zr), 4% is along the bonds and the rest across them. Spin–orbit coupling is left out, which may matter with Pt."]}, "run_times": {"this_property": ["r²SCAN single point (4 atoms, 5×5×5 k-mesh): 3 s on 4 vCPUs (Intel Xeon).", "r²SCAN relaxation, 2 runs (4 atoms, 3 steps): 6 s (8×8×8 k-mesh) and 21 s (14×14×14 k-mesh) on 4 vCPUs (Intel Xeon).", "r²SCAN DFPT electron–phonon coupling with its ground state, Boltzmann resistivity and Eliashberg equations, stopped early after an imaginary phonon (4 atoms, 9×9×9 k-mesh, 3×3×3 q-mesh): 71 s on 16 vCPUs (Intel Xeon).", "Together these used 21 vCPU-minutes."]}}